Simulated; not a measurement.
{"formula": "YAg5S4", "space_group": "Immm", "property": "orbital make-up of the electronic states", "method": {"name": "r²SCAN, with Löwdin's projections of the states", "program": "our DFT code", "known_error": "In our tests on 61 crystals, our DFT code and VASP agreed within 0.05 eV on a centre and 1 point on a share nine times in ten, but another choice of orbitals often changes a share by 10 to 60% of itself, and typically moves a centre by 0.1 eV, or by 0.3 for an early metal's d and 0.7 for a metal's p."}, "notes": ["Our DFT code projects the states on free atoms' orbitals, made orthogonal by Löwdin's method, and our own script averages over energy, so counts and shares are approximate.", "A shell's centre is the mean energy of the middle 80% of its filled states, over all its element's atoms, and its marks are the means around their 10% and 90% points. Its count includes its share of the bonds, so a formally empty shell has one too.", "Energies are from the valence-band top, and states are counted down to −12 eV, or −17 for Y 4d and S 3p. A shell may have gaps between its marks, so its centre is a mean and needn't be a level. Weight in a distant band can pull a mark far out, and the centre too.", "The shares of the highest filled and the lowest empty state are means over any states that are degenerate with them. Those within 0.3 eV can differ, since a flatter band nearby can outweigh that state.", "The d shell of Y is wide enough to take in part of the neighbours' states, so its weight in the filled states can be too high.", "The remaining notes are on the crystal's structure and ground state.", "r²SCAN puts Cu's and Ag's filled d levels too high, so such a compound's gap is typically 0.6 to 1.1 eV too narrow, and can close."], "caution": "Some of these results are doubtful; see the notes after them.", "structure": {"cell": {"a": 4.021, "b": 7.359, "c": 14.221}, "sites": [["Ag", "2a", 0, 0, 0], ["Ag", "8l", 0, 0.2612, 0.3214], ["Y", "2d", 0.5, 0, 0.5], ["S", "4h", 0, 0.2583, 0.5], ["S", "4j", 0.5, 0, 0.3062]], "relaxed_in": "r²SCAN", "starting_structure": "a calculated one from the Alexandria database"}, "values": {"filled_shells": {"Ag 4d": {"electrons_per_atom": 9.8, "centre_eV": -3.78, "lower_mark_eV": -5.1, "upper_mark_eV": -2.1}, "Y 4d": {"electrons_per_atom": 1.8, "centre_eV": null, "lower_mark_eV": null, "upper_mark_eV": -1.5}, "S 3p": {"electrons_per_atom": 4.9, "centre_eV": -3.35, "lower_mark_eV": -5.5, "upper_mark_eV": -0.8}}, "shares_within_0.3_eV_of_the_valence_band_top_percent": {"S 3p": 66, "Ag 4d": 29, "Y 4d": 1, "the rest": 4}, "shares_within_0.3_eV_of_the_conduction_band_bottom_percent": {"S 3p": 13, "Ag 4d": 7, "Y 4d": 2, "the rest": 79}, "shares_of_the_highest_filled_state_percent": {"S 3p": 65, "Ag 4d": 30, "the rest": 4}, "shares_of_the_lowest_empty_state_percent": {"Ag 4d": 7, "S 3p": 4, "Y 4d": 2, "the rest": 87}}, "ground_state": {"method": "r²SCAN", "program": "our DFT code", "energy_above_hull_meV_per_atom": 63, "magnetic_order": "none"}, "notes_on_the_results": {"notes": ["Part of Y 4d lies far down, among the s bands, which pull its lower mark down to −12.5 eV, and can pull its centre too, which comes out at −4.47 eV, so neither is given as a value.", "The rest of the states lies in shells that aren't named, such as most elements' outer s, or in no orbital, as between the atoms. At the conduction-band bottom it is so large that the named shells are a poor description. Most metals' empty p shells aren't projected on, so their neighbours' counts and shares take in part of that weight."]}, "run_times": {"this_property": ["Our DFT code, r²SCAN single point with density of states (10 atoms, 8×8×8 k-mesh, 14×14×14 k-mesh for the density of states): 36 s on 16 vCPUs (AMD EPYC)."]}}